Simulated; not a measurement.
{"formula": "C6H15NO8", "space_group": "P2_1", "property": "electric field gradients and quadrupole couplings", "method": {"name": "r²SCAN+rVV10", "program": "dft", "known_error": "In our tests on 74 crystals, 83 quadrupole couplings of various elements lay typically 10% from the measured ones, and within 25% four times in five, though small ones can be far off."}, "notes": ["The gradients are for atoms at rest. Vzz is the tensor's principal value of largest size. A coupling is the size of eQVzz/h, for the isotope's tabulated quadrupole moment Q (Stone, IAEA, INDC(NDS)-0833, 2021). A site's number counts its element's sites in the structure's order.", "Our tests had no ²H, and no ¹⁴N in a molecule. Where water or a CH₃, NH₃ or NH₄ group turns, a measured coupling is an average, and can be far smaller.", "The remaining notes are on the crystal's structure and ground state.", "The gap in r²SCAN+rVV10 is typically 20 to 30% too narrow, by our tests."], "caution": "Some of these results are doubtful; see the notes after them.", "structure": {"cell": {"a": 7.382, "b": 7.473, "c": 8.617, "beta": 92.51}, "sites": [["C", "2a", 0.1552, 0, 0.3379], ["C", "2a", 0.2048, 0.1892, 0.2868], ["C", "2a", 0.2917, 0.71, 0.4223], ["C", "2a", 0.2959, 0.6433, 0.9377], ["C", "2a", 0.334, 0.9024, 0.3793], ["C", "2a", 0.3259, 0.8352, 0.8891], ["H", "2a", 0.0552, 0.3545, 0.7391], ["H", "2a", 0.0133, 0.6359, 0.9548], ["H", "2a", 0.0755, 0.0111, 0.4417], ["H", "2a", 0.1252, 0.7165, 0.1127], ["H", "2a", 0.1277, 0.4953, 0.0768], ["H", "2a", 0.1889, 0.8223, 0.6884], ["H", "2a", 0.2457, 0.2467, 0.582], ["H", "2a", 0.2243, 0.116, 0.7263], ["H", "2a", 0.2849, 0.5557, 0.837], ["H", "2a", 0.3145, 0.4579, 0.3576], ["H", "2a", 0.3257, 0.9233, 0.9901], ["H", "2a", 0.3964, 0.9658, 0.4838], ["H", "2a", 0.4107, 0.6004, 0.0122], ["H", "2a", 0.4601, 0.8414, 0.8395], ["H", "2a", 0.4488, 0.3438, 0.7339], ["O", "2a", 0.0552, 0.9098, 0.2187], ["O", "2a", 0.1746, 0.2408, 0.1516], ["O", "2a", 0.189, 0.9002, 0.7809], ["O", "2a", 0.2081, 0.6739, 0.539], ["O", "2a", 0.2355, 0.2433, 0.6962], ["O", "2a", 0.2807, 0.283, 0.3958], ["O", "2a", 0.3485, 0.5922, 0.3251], ["O", "2a", 0.442, 0.9179, 0.2506], ["N", "2a", 0.1291, 0.6203, 0.0266]], "relaxed_in": "r²SCAN+rVV10", "starting_structure": "a measured one from the Crystallography Open Database"}, "values": {"sites": {"C1": {"Vzz_1e21_V_per_m2": 3.22, "asymmetry": 0.39}, "C2": {"Vzz_1e21_V_per_m2": 3.94, "asymmetry": 0.44}, "C3": {"Vzz_1e21_V_per_m2": 4.08, "asymmetry": 0.67}, "C4": {"Vzz_1e21_V_per_m2": 3.83, "asymmetry": 0.15}, "C5": {"Vzz_1e21_V_per_m2": 2.75, "asymmetry": 0.34}, "C6": {"Vzz_1e21_V_per_m2": 3.96, "asymmetry": 0.35}, "H1": {"Vzz_1e21_V_per_m2": 2.69, "asymmetry": 0.19, "isotope": "2H", "quadrupole_coupling_size_MHz": 0.186, "highest_NQR_line_MHz": 0.148}, "H2": {"Vzz_1e21_V_per_m2": 2.47, "asymmetry": 0.06, "isotope": "2H", "quadrupole_coupling_size_MHz": 0.171, "highest_NQR_line_MHz": 0.131}, "H3": {"Vzz_1e21_V_per_m2": 2.59, "asymmetry": 0.08, "isotope": "2H", "quadrupole_coupling_size_MHz": 0.179, "highest_NQR_line_MHz": 0.138}, "H4": {"Vzz_1e21_V_per_m2": 2.62, "asymmetry": 0.05, "isotope": "2H", "quadrupole_coupling_size_MHz": 0.181, "highest_NQR_line_MHz": 0.138}, "H5": {"Vzz_1e21_V_per_m2": 2.86, "asymmetry": 0.02, "isotope": "2H", "quadrupole_coupling_size_MHz": 0.197, "highest_NQR_line_MHz": 0.149}, "H6": {"Vzz_1e21_V_per_m2": 3.09, "asymmetry": 0.16, "isotope": "2H", "quadrupole_coupling_size_MHz": 0.213, "highest_NQR_line_MHz": 0.168}, "H7": {"Vzz_1e21_V_per_m2": 2.99, "asymmetry": 0.12, "isotope": "2H", "quadrupole_coupling_size_MHz": 0.207, "highest_NQR_line_MHz": 0.161}, "H8": {"Vzz_1e21_V_per_m2": 3.0, "asymmetry": 0.12, "isotope": "2H", "quadrupole_coupling_size_MHz": 0.208, "highest_NQR_line_MHz": 0.162}, "H9": {"Vzz_1e21_V_per_m2": 2.72, "asymmetry": 0.06, "isotope": "2H", "quadrupole_coupling_size_MHz": 0.188, "highest_NQR_line_MHz": 0.144}, "H10": {"Vzz_1e21_V_per_m2": 1.06, "asymmetry": 0.17, "isotope": "2H", "quadrupole_coupling_size_MHz": 0.073, "highest_NQR_line_MHz": 0.058}, "H11": {"Vzz_1e21_V_per_m2": 2.61, "asymmetry": 0.05, "isotope": "2H", "quadrupole_coupling_size_MHz": 0.18, "highest_NQR_line_MHz": 0.137}, "H12": {"Vzz_1e21_V_per_m2": 2.56, "asymmetry": 0.06, "isotope": "2H", "quadrupole_coupling_size_MHz": 0.177, "highest_NQR_line_MHz": 0.135}, "H13": {"Vzz_1e21_V_per_m2": 2.74, "asymmetry": 0.07, "isotope": "2H", "quadrupole_coupling_size_MHz": 0.189, "highest_NQR_line_MHz": 0.145}, "H14": {"Vzz_1e21_V_per_m2": 2.62, "asymmetry": 0.07, "isotope": "2H", "quadrupole_coupling_size_MHz": 0.181, "highest_NQR_line_MHz": 0.139}, "H15": {"Vzz_1e21_V_per_m2": 3.28, "asymmetry": 0.18, "isotope": "2H", "quadrupole_coupling_size_MHz": 0.227, "highest_NQR_line_MHz": 0.18}, "O1": {"Vzz_1e21_V_per_m2": 15.6, "asymmetry": 0.85, "isotope": "17O", "quadrupole_coupling_size_MHz": 9.67, "highest_NQR_line_MHz": 2.62}, "O2": {"Vzz_1e21_V_per_m2": -12.9, "asymmetry": 0.38, "isotope": "17O", "quadrupole_coupling_size_MHz": 7.97, "highest_NQR_line_MHz": 2.33}, "O3": {"Vzz_1e21_V_per_m2": -15.4, "asymmetry": 0.98, "isotope": "17O", "quadrupole_coupling_size_MHz": 9.51, "highest_NQR_line_MHz": 2.52}, "O4": {"Vzz_1e21_V_per_m2": -13.1, "asymmetry": 0.33, "isotope": "17O", "quadrupole_coupling_size_MHz": 8.1, "highest_NQR_line_MHz": 2.38}, "O5": {"Vzz_1e21_V_per_m2": -10.9, "asymmetry": 0.94, "isotope": "17O", "quadrupole_coupling_size_MHz": 6.73, "highest_NQR_line_MHz": 1.8}, "O6": {"Vzz_1e21_V_per_m2": 10.4, "asymmetry": 0.73, "isotope": "17O", "quadrupole_coupling_size_MHz": 6.41, "highest_NQR_line_MHz": 1.77}, "O7": {"Vzz_1e21_V_per_m2": 11.2, "asymmetry": 0.29, "isotope": "17O", "quadrupole_coupling_size_MHz": 6.93, "highest_NQR_line_MHz": 2.04}, "O8": {"Vzz_1e21_V_per_m2": 16.6, "asymmetry": 0.99, "isotope": "17O", "quadrupole_coupling_size_MHz": 10.3, "highest_NQR_line_MHz": 2.72}, "N": {"Vzz_1e21_V_per_m2": 2.2, "asymmetry": 0.54, "Vzz_axis": "towards a neighbouring C", "isotope": "14N", "quadrupole_coupling_size_MHz": 1.09, "highest_NQR_line_MHz": 0.963}}}, "ground_state": {"method": "r²SCAN+rVV10", "program": "dft", "energy_above_hull_meV_per_atom": 132, "magnetic_order": "none"}, "notes_on_the_results": {"notes": ["By Löwdin's projections, N's p orbital along the axis of Vzz holds 1.28 electrons, and the two across it 1.41 each on average. These counts move charge from anions to cations, so they compare only between sites with like neighbours, and to about 0.03 electron. In our tests an imbalance of under 0.2 electron followed the gradient poorly.", "Where the asymmetry is near 1, Vzz's sign and axis say little.", "The remaining notes are on the crystal's structure and ground state.", "Its volume ends 5% smaller than in the measured structure from which it began. The calculation leaves out thermal and zero-point expansion."]}, "run_times": {"this_property": ["r²SCAN+rVV10 single point with electric field gradients (60 atoms, 90 k-points): 21 s on 16 vCPUs (AMD EPYC).", "r²SCAN+rVV10 single point (60 atoms, 90 k-points): 44 s on 16 vCPUs (AMD EPYC).", "Together these used 17 vCPU-minutes."]}}